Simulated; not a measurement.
{"formula": "Rb4KTl3I8", "space_group": "R-3m", "property": "Bader charges", "method": {"name": "r²SCAN+rVV10, with Bader's analysis of the density", "program": "our DFT code", "known_error": "In our tests on over 100 crystals, our DFT code's and VASP's mean charges of an element differed by 0.01 e in the median, and by about 0.3 e at most, in perchlorates, where our DFT code's match a calculation with all the electrons."}, "notes": ["A Bader charge is not an oxidation state: in a salt it's usually smaller, and in an alloy it also counts how the atoms share the space.", "Our own script averages the atoms' charges, and gives any maximum of the density on a bond between two like atoms of a non-metal or metalloid to those atoms.", "The values leave out spin–orbit coupling.", "The remaining notes are on the crystal's structure and ground state.", "Without spin–orbit coupling, the gap in r²SCAN+rVV10 of a halide of Tl or Pb is typically about 10% too narrow.", "With spin–orbit coupling a gap in r²SCAN+rVV10 is usually too narrow, so it needn't be nearer the real one than the gap without."], "values": {"mean_charges_e": {"Rb": 0.82, "K": 0.83, "Tl": 0.6, "I": -0.74}, "mean_basin_volumes_Å3": {"Rb": 30.4, "K": 23.1, "Tl": 34.7, "I": 59.1}}, "structure": {"cell": {"a": 10.09, "c": 24.75}, "sites": [["Rb", "3a", 0, 0, 0], ["Rb", "9e", 0.5, 0, 0], ["K", "3b", 0, 0, 0.5], ["Tl", "9d", 0.5, 0, 0.5], ["I", "6c", 0, 0, 0.2463], ["I", "18h", 0.1668, 0.8332, 0.0873]], "relaxed_in": "r²SCAN+rVV10", "starting_structure": "a calculated one from the Alexandria database"}, "ground_state": {"method": "r²SCAN+rVV10", "program": "our DFT code", "energy_above_hull_meV_per_atom": 13, "magnetic_order": "none"}, "run_times": {"this_property": ["Our DFT code, r²SCAN+rVV10 single point with Bader charges (16 atoms, 4×4×4 k-mesh): 28 s on 16 vCPUs (Intel Xeon)."]}}